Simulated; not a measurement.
{"formula": "CaZrS3", "space_group": "Pnma", "property": "point defect", "of": {"defect": "Li on Ca's site"}, "method": {"name": "DD-RSH-CAM supercell at one k-point, with the atoms held where r²SCAN left them after a search in PBEsol, and corrected for its size", "program": "VASP 6.6.1, with our DFT code for the band gap and the permittivities, and pydefect 0.10.1 for the correction", "known_error": "Four deep acceptors' levels were 0.4 to 1.2 eV deeper than measured."}, "notes": ["Charges from +1 to −1 were calculated, in a supercell of 60 atoms whose images lie 9.6 Å apart. There, at one mean-value k-point, away from Γ, VASP relaxed ten defect structures with PBEsol, and then, with r²SCAN, the best at each charge that the defect held. A relaxation stops, often at its first step in the second functional, once it is predicted to gain under 4 meV more in the first or 8 meV in the second, and that gain is counted. One that runs out of steps may have up to 50 meV left. The size correction (after Kumagai and Oba) uses a static permittivity of 45 to 46 by axis.", "VASP then ran DD-RSH-CAM on four of the defect's structures and on the perfect cell, with the atoms held. Those are the states that were stable in r²SCAN or might become so, and the hybrid hasn't tested any other charge. The valence-band top is the perfect cell's highest level, moved by r²SCAN's step from its k-point to the true top, and the gap of 2.2 eV is DD-RSH-CAM's by our DFT code. DD-RSH-CAM's share of exact exchange falls from 100% at short range to 12% at long range, which is the inverse of the crystal's electronic permittivity, and is half way between at 0.4 Å. Where a band edge is made of d levels whose shell isn't full, DD-RSH-CAM's gap can be far too wide: by 1 to 3 eV in the monoxides from MnO to NiO (Liu et al., 2020, J. Phys.: Condens. Matter 32, 015502). In our tests it is 0.7 eV too wide in TiO₂, whose shell is empty, and in LiCoO₂, whose cobalt has no moment, it is 6.5 eV where HSE06 gives 4.2.", "This Li has no valence electron left to give once the defect's charge is −1, so at +1 the further holes are on the host's atoms. Only the nearest neighbours are listed, so longer bonds may be left out.", "The remaining notes are on the crystal's structure and ground state.", "The gap in r²SCAN is typically 20 to 30% too narrow, by our tests."], "structure": {"cell": {"a": 7.056, "b": 9.623, "c": 6.556}, "sites": [["Ca", "4c", 0.0921, 0.25, 0.4671], ["Zr", "4a", 0, 0, 0], ["S", "4c", 0.4648, 0.25, 0.6253], ["S", "8d", 0.1904, 0.5635, 0.683]], "relaxed_in": "r²SCAN", "starting_structure": "a calculated one from the Materials Project"}, "values": {"host_band_gap_eV": 2.22, "stable_charges": [1, -1], "transition_levels": [{"charges": "+1/-1", "above_valence_band_eV": 0.7, "below_conduction_band_eV": 1.52}]}, "ground_state": {"method": "r²SCAN", "program": "our DFT code", "energy_above_hull_meV_per_atom": 29, "magnetic_order": "none"}, "notes_on_the_results": {"notes": ["As the Fermi level rises through the gap, the defect's charge goes from +1 to −1. (+1/−1) lies 0.70 eV above the valence-band top and 1.52 eV below the conduction-band bottom. It takes more than one electron at once (negative U), and there the charge 0 lies 0.48 eV higher.", "Counting from the valence-band top, the study from r²SCAN's energies, in HSE06's gap of 2.0 eV, has (+1/−1) at 0.52 eV. That puts (+1/−1) 1.51 eV below HSE06's conduction-band bottom.", "At a charge of −1, it has 3 S at 2.48 to 2.52 Å, where Ca had 8 S at 2.82 to 3.40 Å (of which 5 S are now 3.30 to 3.68 Å away), and lies 0.7 Å off the site. At a charge of +1, it has 5 S at 2.45 to 3.20 Å, where Ca had 8 S at 2.82 to 3.40 Å (of which 3 S are now 3.11 to 3.78 Å away), and lies 0.8 Å off the site, and 2 S atoms have moved 0.7 Å off their sites, and two S have formed a bond of 2.12 Å."]}, "run_times": {"this_property": ["Our DFT code, r²SCAN DFPT permittivity and Born charges with their ground state (20 atoms, 36 k-points, 210-point k-mesh for the density and further k-points of its own for the field's response): 2.0 min on 16 vCPUs (AMD EPYC).", "Our DFT code, RPA@r²SCAN dielectric matrix at one q-point with its ground state (20 atoms, 2 k-points, 1,857 empty bands, 150 eV screening cutoff): 66 s on 16 vCPUs (AMD EPYC).", "Our DFT code, DD-RSH-CAM single point (20 atoms, 24 k-points): 2.4 min on 16 vCPUs (AMD EPYC).", "Our DFT code, DD-RSH-CAM's screened stand-in single point with band energies (20 atoms, 24 k-points, bands at 5 k-points): 3.1 min on 16 vCPUs (AMD EPYC).", "Our DFT code, r²SCAN single point (20 atoms, 24 k-points): 12 s on 4 vCPUs (AMD EPYC).", "Our DFT code, HSE06 single point with band energies (20 atoms, 24 k-points, bands at 5 k-points): 3.0 min on 16 vCPUs (AMD EPYC).", "Our DFT code, r²SCAN single point with band energies (20 atoms, 54 k-points, bands at 4 k-points): 20 s on 4 vCPUs (AMD EPYC).", "Our DFT code, r²SCAN DFPT Γ-point phonons, permittivity and Born charges with their ground state (20 atoms, 36 k-points, 210-point k-mesh for the density and further k-points of its own for the field's response): 2.6 min on 16 vCPUs (AMD EPYC).", "pydefect, finite-size charge corrections, 25 runs: 2 to 3 s each on 4 vCPUs, summing to 58 s.", "Its runs, timed or not, include those on the perfect crystal, and the semilocal search for the defect's structures."]}}